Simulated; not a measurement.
{"material": "amorphous SiO₂/largely crystalline HfO₂ with an oxide layer of 50% B and 50% Lu", "family": "dipole layers between amorphous silica and largely crystalline hafnia", "design": {"dopant": "B", "codopant": "Lu", "share": 50}, "added_cations_1e14_per_cm2": {"B": 3.63, "Lu": 3.63}, "method": "Learned potentials made this structure. NEP89 quenched the two films, and PET-MAD relaxed them, and then, with every mass set to 25 u, melted the middle of the stack at 5000 K, held it at 3200 K for 4.5 ps, cooled it to 1400 K in 9 ps and then to 100 K, and relaxed it. r²SCAN at 500 eV (PAW, Γ point, dipole correction) then relaxed it for up to 12 steps, towards 0.12 eV/Å. Atoms tagged 0 stayed where the potentials put them, and those tagged 2 moved as one body. The undoped stacks' and crystalline oxides' values were calculated beforehand in the DFT code, with the same PAW files. A threshold shift is the vacuum step of a blank, which is the same stack with a layer of HfO₂, less this stack's.", "check_against_measurements": "This method missed its check: for six elements, differences between mean shifts were 0.32 V off, where 0.25 was allowed and predicting no change gives 0.44. That supports a large change's direction, and not its size. The other quantities are unchecked. No measured shift was compared for B. No measured shift was compared for Lu.", "limits": "There is no silicon channel, gate metal or fixed charge, and the layer was put at the interface by hand. The potentials have no explicit long-range electrostatics. PET-MAD's energies favour large dipoles more than r²SCAN's do, so it probably exaggerates differences between layers. The slab's free faces can set its gap. The melt's height is fixed by an assumed volume for each oxide, which the added thickness mostly repeats.", "note": "This is one small glass. Its step scatters from glass to glass by 0.6 to 1.2 V, depending on the layer, so only the mean of many is a prediction. A state's shares are as the DFT code divides it among the atoms, and another division would give other shares.", "zero_of_the_shifts": "The blank only adds HfO₂ to HfO₂, which should shift nothing, yet its vacuum step lies 0.26 ± 0.05 V from that of the stack with no layer, for an unknown cause. So the zero of these shifts is unsure by about that much, and those from the blank were mostly more negative than the measured ones. This layer's mean shift is negative from the blank and positive from the stack with no layer, so the calculation doesn't show which way it moves a threshold.", "threshold_shift_of_all_cells_V": {"mean": -0.141, "standard_error": 0.079, "cells": 125, "mean_from_the_stack_with_no_layer": 0.133}, "r2SCAN": {"vacuum_step_hafnia_less_silica_eV": -0.603, "slab_gap_eV": 3.818, "highest_filled_state_shares": {"O": 0.92, "Si": 0.0, "Hf": 0.02, "Lu": 0.04, "B": 0.02}, "lowest_empty_state_shares": {"O": 0.61, "Si": 0.38, "Hf": 0.0, "Lu": 0.01, "B": 0.0}, "threshold_shift_V": -0.985, "largest_force_left_eV_per_angstrom": 0.113, "dopants": {"B": {"effective_coordination_number": 2.94, "oxygen_bond_angstrom": 1.373, "share_of_its_oxygens_on_Si": 0.09, "share_of_its_oxygens_on_Hf": 0.64}, "Lu": {"effective_coordination_number": 4.77, "oxygen_bond_angstrom": 2.182, "share_of_its_oxygens_on_Si": 0.44, "share_of_its_oxygens_on_Hf": 0.44}}, "Si_O_Si_bridges": 43, "oxygens_on_one_Si": 8, "O_O_bonds": 0}, "structure_from_the_learned_potentials": {"cell_angstrom": [10.5, 10.5, 29.0], "elements": "O Si O O Si O O O O O O O Si Si O O Si Si O O Si O O O O O O Si Si O Si Si O Si Si Si O Si O O O Si Si O O O O O Si Si O O Si Si O O O O O O Si O O O O Si O O O O Si O O O O Hf O O Hf O O O O O O O Hf O O O O O O Hf O O O O Hf O O O Hf Hf O O Hf Hf O O O O O O O O Hf O Hf O Hf Hf O Hf O Hf O Hf O Hf Hf O Hf O O Hf O Hf Hf O O Hf O Hf Lu B O O O O B O O O O Lu B O O O B Lu O Lu", "tags": "11101010001001110000010010011111101100010101111100010010000101001011001012222211221111222121212211221211112221111112122212222121211121212221121111111111111111111111", "positions_angstrom": [[1.276, 5.44, 14.607], [1.786, 7.818, 12.128], [9.151, 6.272, 11.502], [10.174, 3.996, 5.327], [4.841, 0.346, 11.053], [6.128, 1.006, 5.804], [2.317, 2.7, 10.06], [4.032, 7.667, 8.428], [0.287, 7.834, 7.642], [8.171, 8.088, 7.992], [6.23, 0.039, 11.848], [9.475, 1.37, 5.718], [5.433, 10.312, 6.699], [4.132, 4.423, 12.194], [9.812, 8.748, 9.971], [7.679, 2.136, 12.375], [9.619, 8.668, 8.392], [2.504, 10.096, 6.96], [2.319, 4.42, 5.705], [2.261, 8.677, 6.158], [0.765, 8.012, 6.098], [6.999, 6.841, 10.126], [1.303, 0.606, 6.587], [10.314, 9.224, 5.487], [7.862, 1.098, 9.955], [5.412, 8.695, 6.381], [7.575, 3.194, 5.628], [1.418, 4.855, 13.18], [7.657, 0.72, 11.572], [3.98, 4.753, 10.57], [7.492, 6.268, 11.586], [6.723, 3.407, 12.606], [10.365, 4.438, 9.938], [4.936, 7.294, 7.124], [3.278, 3.768, 9.533], [10.311, 5.221, 11.34], [6.409, 2.52, 7.931], [6.594, 1.3, 8.992], [6.242, 6.45, 7.571], [4.111, 5.955, 18.056], [8.523, 5.543, 8.55], [10.174, 9.67, 11.284], [10.264, 0.127, 6.371], [5.288, 1.553, 9.988], [0.09, 4.112, 12.52], [0.602, 0.421, 11.05], [8.79, 10.178, 11.987], [6.981, 7.001, 12.874], [9.132, 2.937, 6.035], [0.816, 5.0, 5.959], [6.099, 10.469, 8.182], [2.442, 8.033, 10.64], [6.217, 2.586, 6.306], [9.75, 4.507, 8.424], [1.258, 6.083, 11.929], [9.269, 3.171, 7.639], [0.504, 5.069, 7.557], [4.152, 6.164, 6.247], [0.719, 6.55, 5.394], [4.559, 9.477, 10.228], [3.755, 4.588, 6.478], [2.642, 3.881, 12.724], [2.544, 9.824, 8.552], [3.454, 4.271, 8.041], [0.372, 8.575, 12.271], [7.463, 6.754, 8.564], [6.672, 3.859, 14.176], [7.206, 4.636, 11.674], [3.888, 0.28, 6.558], [4.923, 3.544, 5.979], [3.362, 8.737, 9.48], [9.679, 10.195, 7.834], [1.692, 1.343, 14.174], [2.801, 2.482, 21.653], [0.076, 2.474, 21.848], [4.206, 7.724, 22.144], [2.834, 0.726, 23.604], [8.085, 0.726, 23.605], [0.153, 4.252, 18.65], [3.64, 2.7, 17.726], [0.069, 5.971, 21.852], [8.079, 4.225, 23.619], [1.468, 7.63, 19.822], [5.615, 2.029, 15.404], [4.085, 4.145, 19.924], [1.204, 5.853, 17.975], [9.452, 4.221, 22.144], [2.829, 4.223, 23.614], [0.395, 0.719, 23.663], [8.055, 6.124, 15.554], [2.793, 5.968, 21.656], [6.043, 2.276, 18.122], [8.043, 5.969, 21.658], [7.82, 6.091, 19.491], [8.052, 2.485, 21.658], [0.076, 9.469, 21.845], [6.617, 0.595, 19.96], [4.048, 7.733, 20.011], [1.543, 2.474, 23.236], [8.082, 7.722, 23.609], [0.968, 9.841, 18.804], [5.641, 7.729, 23.673], [5.112, 7.846, 17.776], [10.262, 0.697, 17.978], [7.661, 4.106, 16.826], [9.21, 4.276, 19.989], [4.205, 4.225, 22.143], [6.794, 2.477, 23.24], [5.322, 9.473, 21.852], [6.729, 4.332, 19.518], [9.162, 0.813, 19.917], [5.613, 9.85, 17.546], [9.16, 7.773, 20.04], [1.624, 4.318, 19.963], [3.224, 8.604, 17.736], [0.391, 7.722, 23.668], [5.239, 4.217, 18.078], [5.645, 0.725, 23.666], [9.457, 7.72, 22.141], [5.638, 4.225, 23.672], [7.752, 9.538, 19.573], [4.211, 0.727, 22.14], [2.83, 7.722, 23.611], [6.789, 5.974, 23.244], [5.326, 2.478, 21.851], [7.52, 2.287, 19.568], [5.319, 5.977, 21.857], [2.746, 9.308, 19.561], [2.8, 9.472, 21.655], [2.71, 6.02, 19.496], [0.054, 7.92, 18.408], [8.758, 2.265, 17.765], [1.542, 9.469, 23.236], [0.894, 2.295, 18.69], [8.052, 9.472, 21.656], [2.74, 2.565, 19.521], [0.388, 4.221, 23.67], [9.462, 0.721, 22.138], [6.792, 9.474, 23.238], [3.531, 0.696, 19.848], [9.039, 9.474, 17.973], [1.538, 5.969, 23.24], [6.674, 7.814, 19.29], [4.79, 1.089, 16.964], [1.856, 1.665, 12.098], [8.803, 3.383, 16.953], [4.485, 5.671, 13.06], [0.738, 0.747, 16.28], [3.615, 0.713, 11.952], [9.25, 6.169, 18.038], [5.812, 3.355, 15.202], [0.665, 7.929, 16.428], [6.616, 6.045, 17.512], [5.238, 4.364, 15.92], [4.763, 7.64, 15.771], [10.272, 6.063, 15.927], [7.544, 5.506, 16.629], [5.141, 3.158, 12.276], [3.054, 0.258, 15.891], [2.581, 7.974, 13.482], [1.813, 0.86, 15.405], [5.864, 6.283, 14.506], [10.014, 3.918, 16.634], [2.702, 8.526, 15.596]]}, "structure_after_r2SCAN": {"cell_angstrom": [10.5, 10.5, 29.0], "elements": "O Si O O Si O O O O O O O Si Si O O Si Si O O Si O O O O O O Si Si O Si Si O Si Si Si O Si O O O Si Si O O O O O Si Si O O Si Si O O O O O O Si O O O O Si O O O O Si O O O O Hf O O Hf O O O O O O O Hf O O O O O O Hf O O O O Hf O O O Hf Hf O O Hf Hf O O O O O O O O Hf O Hf O Hf Hf O Hf O Hf O Hf O Hf Hf O Hf O O Hf O Hf Hf O O Hf O Hf Lu B O O O O B O O O O Lu B O O O B Lu O Lu", "tags": "11101010001001110000010010011111101100010101111100010010000101001011001012222211221111222121212211221211112221111112122212222121211121212221121111111111111111111111", "positions_angstrom": [[1.436, 5.484, 14.515], [1.825, 7.79, 12.065], [9.248, 6.258, 11.46], [10.174, 3.996, 5.327], [4.877, 0.334, 11.071], [6.128, 1.006, 5.804], [2.338, 2.717, 10.02], [4.032, 7.667, 8.428], [0.287, 7.834, 7.642], [8.171, 8.088, 7.992], [6.28, 0.054, 11.851], [9.475, 1.37, 5.718], [5.433, 10.312, 6.699], [4.279, 4.413, 12.171], [9.814, 8.713, 9.968], [7.811, 2.142, 12.31], [9.619, 8.668, 8.392], [2.504, 10.096, 6.96], [2.319, 4.42, 5.705], [2.261, 8.677, 6.158], [0.765, 8.012, 6.098], [7.026, 6.869, 10.114], [1.303, 0.606, 6.587], [10.314, 9.224, 5.487], [7.877, 1.072, 9.924], [5.412, 8.695, 6.381], [7.575, 3.194, 5.628], [1.55, 4.833, 13.121], [7.716, 0.709, 11.547], [4.126, 4.692, 10.536], [7.588, 6.267, 11.526], [6.879, 3.431, 12.541], [10.38, 4.386, 9.924], [4.936, 7.294, 7.124], [3.352, 3.751, 9.524], [10.391, 5.188, 11.313], [6.409, 2.52, 7.931], [6.594, 1.3, 8.992], [6.242, 6.45, 7.571], [4.277, 6.165, 17.854], [8.523, 5.543, 8.55], [10.207, 9.607, 11.282], [10.264, 0.127, 6.371], [5.3, 1.538, 9.993], [0.21, 4.081, 12.486], [0.68, 0.32, 11.034], [8.842, 10.162, 11.973], [7.086, 7.051, 12.78], [9.132, 2.937, 6.035], [0.816, 5.0, 5.959], [6.099, 10.469, 8.182], [2.418, 8.017, 10.563], [6.217, 2.586, 6.306], [9.75, 4.507, 8.424], [1.346, 6.049, 11.855], [9.269, 3.171, 7.639], [0.504, 5.069, 7.557], [4.152, 6.164, 6.247], [0.719, 6.55, 5.394], [4.57, 9.469, 10.244], [3.755, 4.588, 6.478], [2.778, 3.884, 12.653], [2.544, 9.824, 8.552], [3.454, 4.271, 8.041], [0.383, 8.488, 12.261], [7.463, 6.754, 8.564], [6.922, 3.946, 14.08], [7.319, 4.635, 11.555], [3.888, 0.28, 6.558], [4.923, 3.544, 5.979], [3.378, 8.747, 9.469], [9.679, 10.195, 7.834], [1.811, 1.581, 14.061], [3.0, 2.713, 21.437], [0.274, 2.705, 21.632], [4.404, 7.955, 21.928], [3.032, 0.956, 23.388], [8.284, 0.957, 23.389], [0.336, 4.468, 18.44], [3.806, 2.926, 17.533], [0.268, 6.202, 21.636], [8.278, 4.456, 23.403], [1.643, 7.856, 19.62], [5.791, 2.17, 15.272], [4.251, 4.368, 19.722], [1.378, 6.069, 17.767], [9.651, 4.452, 21.928], [3.028, 4.454, 23.398], [0.593, 0.95, 23.447], [8.221, 6.308, 15.362], [2.991, 6.199, 21.44], [6.205, 2.493, 17.953], [8.241, 6.199, 21.442], [8.01, 6.308, 19.299], [8.251, 2.715, 21.442], [0.274, 9.7, 21.629], [6.806, 0.835, 19.789], [4.229, 7.964, 19.786], [1.742, 2.704, 23.02], [8.281, 7.953, 23.393], [1.13, 10.066, 18.62], [5.839, 7.959, 23.457], [5.284, 8.052, 17.621], [10.407, 0.911, 17.804], [7.834, 4.338, 16.713], [9.387, 4.502, 19.77], [4.404, 4.456, 21.927], [6.993, 2.708, 23.024], [5.52, 9.704, 21.636], [6.896, 4.567, 19.34], [9.34, 1.036, 19.718], [5.789, 10.052, 17.442], [9.343, 7.996, 19.828], [1.785, 4.545, 19.766], [3.382, 8.816, 17.539], [0.589, 7.953, 23.452], [5.409, 4.433, 17.906], [5.844, 0.956, 23.45], [9.656, 7.951, 21.925], [5.837, 4.456, 23.456], [7.902, 9.76, 19.369], [4.41, 0.958, 21.924], [3.029, 7.952, 23.395], [6.988, 6.205, 23.028], [5.525, 2.708, 21.635], [7.701, 2.521, 19.378], [5.517, 6.207, 21.641], [2.909, 9.538, 19.356], [2.998, 9.703, 21.439], [2.87, 6.243, 19.284], [0.223, 8.163, 18.217], [8.92, 2.461, 17.555], [1.74, 9.7, 23.02], [1.062, 2.512, 18.49], [8.25, 9.703, 21.44], [2.899, 2.791, 19.318], [0.586, 4.451, 23.454], [9.661, 0.952, 21.922], [6.991, 9.704, 23.022], [3.709, 0.924, 19.604], [9.201, 9.692, 17.778], [1.737, 6.2, 23.024], [6.853, 8.017, 19.122], [4.953, 1.289, 16.845], [1.893, 1.694, 11.985], [8.972, 3.597, 16.774], [4.613, 5.693, 12.99], [0.897, 0.926, 16.129], [3.659, 0.708, 11.976], [9.418, 6.393, 17.822], [6.016, 3.488, 15.074], [0.832, 8.149, 16.229], [6.772, 6.282, 17.299], [5.428, 4.522, 15.746], [4.916, 7.87, 15.603], [10.434, 6.283, 15.753], [7.72, 5.721, 16.456], [5.293, 3.157, 12.282], [3.215, 0.491, 15.737], [2.688, 7.994, 13.361], [1.97, 1.073, 15.279], [5.966, 6.419, 14.425], [10.174, 4.122, 16.424], [2.875, 8.747, 15.428]]}, "run_times": ["melt and quench of 2 cells with the learned potential PET-MAD, 64 runs (164 atoms): 3,859 to 5,714 s each on 4 vCPUs (AMD EPYC, Intel Xeon).", "r²SCAN relaxation, 127 runs (164 atoms): 118 to 786 s each on 16 vCPUs (AMD EPYC, Intel Xeon).", "HSE06 single point, 4 runs (164 atoms): 453 to 815 s each on 16 vCPUs (AMD EPYC, Intel Xeon)."]}